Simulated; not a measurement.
{"formula": "KCa2CeBr8", "space_group": "P2/m", "property": "magnetic ground state among collinear orders", "method": {"name": "r²SCAN+U (U = 1 eV on Ce)", "program": "dft", "known_error": "On oxides and halides of Ce and uranium we have tested it on only two measured magnets, which are too few to give its error."}, "notes": ["The moments are spins alone, and a site's is that within a sphere whose radius is about 0.4 of its atom's shortest bond.", "The electrons with a U may settle in several states, and this is the lowest that a search found in this cell. The moment on Ce is the spin alone, without the orbital moment, which opposes the spin and is usually larger.", "In our tests on UO₂, CeO₂ and CeF₃, the gap in r²SCAN+U was about 1 to 3 eV too narrow (against the measured gaps in Chen and Kaltsoyannis, J. Phys. Chem. C 126, 11426, 2022; Lukens et al., Chemical Science, 2023; and Itoh et al., Journal of Luminescence, 2009)."], "caution": "Some of these results are doubtful; see the notes after them.", "structure": {"cell": {"a": 6.751, "b": 8.978, "c": 7.097, "beta": 90.2}, "sites": [["K", "1a", 0, 0, 0], ["Ca", "2l", 0.5, 0.2434, 0.5], ["Ce", "1b", 0, 0.5, 0], ["Br", "2m", 0.2708, 0, 0.6392], ["Br", "2n", 0.264, 0.5, 0.6607], ["Br", "4o", 0.2509, 0.273, 0.1663]], "relaxed_in": "r²SCAN+U (U = 1 eV on Ce)", "starting_structure": "a calculated one from the Alexandria database"}, "values": {"magnetic_order": "ferromagnetic", "kind_of_order_is_decided_in_this_method": false, "net_moment_μB_per_formula_unit": 1.0, "magnetisation_T": 0.027, "site_moments_μB": {"Ce": 1.01}}, "ground_state": {"method": "r²SCAN+U", "program": "dft", "energy_above_hull_meV_per_atom": 47}, "notes_on_the_results": {"notes": ["The lowest orders that were compared lie within 1 meV per magnetic atom of each other, so in this method the crystal would order only below about 10 K, if at all, unless other pairs of spins couple more strongly.", "The magnetic order is undecided, since the lowest states are too close to rank with confidence. One of them has opposed spins and no net moment, and the values are for another.", "This is the lowest state found from nine collinear starts. With the full k-points, and relaxed only where that promised a gain, the best other state, in which the share of Ce–Ce pairs that are opposed is none at 6.75 Å, all at 7.10 Å and all at 8.98 Å, lies within 0.1 meV per Ce of it."]}}